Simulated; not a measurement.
{"formula": "TiNi3", "space_group": "P6_3/mmc", "property": "relaxed structure and ground state", "method": {"name": "PBE", "program": "dft", "in_general": "The crystal is relaxed with density functional theory in a plane-wave PAW code, using PBE, a GGA functional, with spin. DFT starts from a learned potential's guess (PET-MAD or PET-OMat) where that lies near the starting structure, and from the starting structure too where the guess goes far. A few collinear magnetic orders are tried wherever a moment survives, and the relaxation keeps the starting symmetry unless such an order lowers it. All this is at 0 K, for perfectly ordered crystals, without zero-point energy, spin–orbit coupling, a Hubbard U or long-range dispersion forces."}, "values": {"volume_Å3_per_atom": 11.76, "density_g_per_cm3": 7.9, "formation_energy_eV_per_atom": -0.489, "band_gap_eV": 0.0, "magnetic_order": "none"}, "structure": {"cell": {"a": 5.107, "c": 8.332}, "sites": [["Ti", "2a", 0, 0, 0], ["Ti", "2c", "1/3", "2/3", 0.25], ["Ni", "6g", 0.5, 0, 0], ["Ni", "6h", 0.8282, 0.6564, 0.25]], "relaxed_in": "PBE", "starting_structure": "a measured one from the Crystallography Open Database", "before_relaxation": {"space_group": "P6_3/mmc", "cell": {"a": 5.096, "c": 8.304}, "sites": [["Ti", "2a", 0, 0, 0], ["Ti", "2c", "1/3", "2/3", 0.25], ["Ni", "6g", 0.5, 0, 0], ["Ni", "6h", 0.8334, 0.6668, 0.25]]}}, "measured": ["Measured at an unlisted temperature: a = 5.096 Å and c = 8.304 Å (Zeitschrift für Kristallographie 101, 78, 1939; COD 1010452). Cells that old were often given in kX units, and so may be 0.2% too short. The relaxed volume is 0.8% larger. In the measured cell, the relaxed fractional coordinates put every atom within 0.05 Å of its measured place."], "notes_on_the_results": {"notes": ["Relaxed TiNi₃: space group P6_3/mmc, 16 atoms in the primitive cell, 11.76 Å³ per atom, 7.90 g/cm³", "Neighbours: Ti1 has 12 Ni (6 at 2.55 and 6 at 2.58 Å) [cuboctahedron]. Ti2 has 12 Ni at 2.55 Å [anticuboctahedron]. Ni1 has 8 Ni (4 at 2.54 and 4 at 2.55 Å) and 4 Ti at 2.55 Å [cuboctahedron]. Ni2 has 8 Ni (2 at 2.48, 4 at 2.54 and 2 at 2.63 Å) and 4 Ti (2 at 2.55 and 2 at 2.58 Å) [anticuboctahedron]. The shortest Ti–Ti distance is 3.61 Å.", "Formation energy: −0.489 eV per atom, from hcp Ti (space group P6_3/mmc) and ferromagnetic fcc Ni (space group Fm-3m).", "Magnetism: no moments. No lower state came from starting with parallel spins.", "Band gap (PBE): none, as the valence and conduction bands overlap, by at least 0.59 eV. The density of states at the Fermi level, averaged over about 0.1 eV, is 0.19 per eV per atom."]}, "run_times": {"this_calculation": ["PBE single point, 5 runs (16 atoms): from 9 s (245 k-points, light settings) to 26 s (600 k-points) on 4 vCPUs (Intel Xeon), summing to 85 s.", "PBE relaxation (16 atoms, 320 k-points, 8 steps): 10 s on 16 vCPUs (AMD EPYC).", "PBE single point with band energies, 2 runs (16 atoms, 320 k-points): 11 s (bands at 125 k-points) and 18 s (bands at 328 k-points) on 16 vCPUs.", "PBE single point with band energies, 2 runs (16 atoms, 320 k-points): 15 s (bands at 16 k-points) and 16 s (bands at 30 k-points) on 4 vCPUs (Intel Xeon).", "Together these used 18 vCPU-minutes."]}}